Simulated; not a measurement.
{"material": "amorphous Al₅₃Si₂₉B₁₈ oxide", "family": "silicate glasses and oxynitrides", "design": {"base": "Al", "second": "Si", "second_percent": 29, "third": "B", "third_percent": 18, "fourth": null, "fourth_percent": 0, "nitrogen": 0}, "nominal_atomic_percent": {"Al": 20.04, "B": 6.81, "O": 62.19, "Si": 10.96}, "method": "One cell of this glass, which learned potentials quenched from the melt and DFT then relaxed. One cell's values scatter about the glass's. Springs kept the hot anions from pairing. So fast a quench leaves more disorder than a real glass has, and the composition may really crystallise or unmix. VASP then calculated the cells in r²SCAN+rVV10 at one k-point, without spin. A learned potential proposes how the ions follow a strain or a field, and directions in which it slides are pinned. That can leave one cell's modulus a fifth too high. The moduli are Voigt's averages, an upper bound. Neighbours are counted within 1.32 times the cation's usual distance to its three nearest anions, and their means are over the cations. The mean bond length averages each kind of bond's median. The formation energy is from the elements' crystals and molecules, with no correction. The electrons' responses are plain r²SCAN's. The spectrum is of independent electrons on a finer mesh, with the empty bands raised by HSE06's shift. Tauc's line is fitted where α is 30,000 to 200,000 per cm, and no gap is given where it ends well below the cells' lowest transitions. The index is at 633 nm, from ε∞ in a finite field, with that spectrum's dispersion.", "check_against_measurements": {"summary": "Against measurements on dense films and bulk glasses of oxides and oxynitrides, this method's mean error, and its root-mean-square error in a change, were: density 1% low and 5% (45 cases); Young's modulus 18% low and 21% (29 cases); index 1% high and 3% (34 cases); dielectric constant κ 3% low and 37% (76 cases); Tauc gap 13% low and 23% (31 cases, and 1 with no value). Over amorphous materials of all sorts, they were 1% high and 2% for 50 bond lengths, and 1% high and 13% for 53 coordination numbers. No formation energy or thermal conductivity was compared.", "properties": {"density": {"bar": "met", "least_change_taken_as_resolved": "12%"}, "Young's modulus": {"bar": "missed, with an error in a change of 21% (23% among films), against a bar of 11% and 64% for predicting no change", "least_change_taken_as_resolved": "26%"}, "refractive index": {"bar": "missed, with an error in a change of 4.1% among films, against a bar of 3.5% and 19% for predicting no change", "least_change_taken_as_resolved": "7%"}, "dielectric constant κ": {"bar": "missed, with an error in a change of 37% (45% among films), against a bar of 15% and 90% for predicting no change", "least_change_taken_as_resolved": "57%"}, "Tauc gap": {"bar": "missed, with an error in a change of 23%, against a bar of 9% and 39% for predicting no change", "least_change_taken_as_resolved": "26%"}, "mean bond length": {"bar": "missed, with an error in a change of 2.7% among films, against a bar of 2% and 22% for predicting no change", "least_change_taken_as_resolved": "4%"}, "mean coordination number": {"bar": "missed, with an error in a change of 13% (15% among films), against a bar of 10% and 69% for predicting no change", "least_change_taken_as_resolved": "17%"}}}, "atoms_in_the_cell": {"Al": 21, "B": 7, "O": 64, "Si": 11}, "density_g_per_cm3": 2.351, "youngs_modulus_gpa": 76.821, "mean_coordination": 3.923, "mean_bond_length_angstrom": 1.682, "formation_energy_ev_per_atom": -2.965, "static_dielectric_constant": 4.884, "refractive_index": 1.519, "tauc_gap_ev": 6.327, "bulk_modulus_gpa": 51.393, "shear_modulus_gpa": 30.707, "electronic_dielectric_constant": 2.279, "hse06_gap_between_levels_at_gamma_ev": 5.589, "failures": [], "structure_from_the_learned_potential": {"cubic_cell_side_angstrom": 11.169, "positions_angstrom": {"Al": [[9.069, 3.567, 4.731], [7.557, 2.238, 8.381], [0.8, 7.758, 5.348], [8.452, 2.687, 0.415], [6.267, 5.154, 7.885], [8.773, 5.001, 7.024], [0.46, 4.682, 6.0], [9.107, 10.595, 7.742], [5.486, 1.844, 10.558], [2.673, 0.009, 6.246], [7.611, 9.538, 2.072], [5.256, 11.024, 5.477], [10.329, 1.768, 9.567], [0.402, 6.452, 8.296], [6.969, 8.251, 4.873], [0.701, 4.929, 3.381], [2.326, 2.222, 10.345], [4.642, 0.514, 8.586], [3.171, 5.628, 1.299], [0.244, 6.581, 0.413], [2.944, 8.301, 1.154]], "B": [[10.113, 8.888, 1.079], [9.906, 4.543, 1.979], [0.153, 1.237, 0.45], [0.936, 3.782, 8.581], [8.569, 0.928, 5.898], [2.166, 8.618, 7.599], [2.273, 3.096, 2.063]], "O": [[8.845, 8.942, 8.223], [1.042, 4.907, 7.613], [10.041, 4.041, 6.166], [2.27, 4.512, 2.461], [7.622, 6.321, 7.972], [1.38, 10.539, 3.703], [3.815, 2.888, 4.821], [9.933, 6.459, 7.503], [0.537, 0.634, 1.576], [5.231, 1.941, 2.699], [2.11, 2.167, 3.041], [8.001, 4.925, 5.293], [6.593, 8.357, 1.354], [10.614, 8.759, 5.058], [9.064, 9.729, 1.15], [6.419, 5.903, 0.316], [0.865, 1.213, 10.42], [6.369, 3.295, 11.023], [11.01, 5.398, 1.794], [0.514, 6.204, 9.94], [10.123, 7.705, 0.457], [1.789, 1.39, 5.704], [6.314, 6.748, 4.245], [0.511, 6.056, 4.821], [2.272, 2.826, 0.788], [0.15, 9.231, 1.763], [8.226, 7.781, 5.975], [1.865, 6.857, 1.126], [5.961, 1.416, 5.116], [8.236, 8.985, 3.746], [5.168, 7.8, 10.238], [10.08, 4.06, 3.326], [8.552, 2.287, 9.796], [10.888, 3.24, 8.733], [5.797, 0.628, 0.511], [2.274, 8.249, 4.619], [10.195, 0.304, 8.657], [5.571, 5.296, 6.332], [9.023, 4.234, 1.075], [3.328, 9.348, 2.432], [5.316, 4.886, 9.239], [10.17, 1.928, 0.291], [9.041, 10.723, 5.817], [6.024, 4.004, 4.054], [4.115, 4.583, 0.34], [2.968, 9.103, 10.821], [2.08, 3.418, 9.126], [4.23, 0.465, 6.92], [7.574, 3.856, 7.72], [4.801, 10.077, 9.075], [3.611, 10.569, 4.808], [6.693, 10.838, 2.754], [1.993, 9.86, 7.116], [7.751, 1.873, 1.759], [8.754, 1.892, 5.022], [1.17, 7.649, 7.17], [6.115, 9.573, 5.537], [4.285, 7.049, 1.389], [3.111, 8.14, 8.435], [8.088, 0.985, 7.203], [6.077, 1.502, 8.893], [1.266, 3.753, 4.775], [10.037, 10.848, 3.472], [3.842, 1.49, 9.893]], "Si": [[2.696, 9.596, 3.845], [0.216, 10.625, 2.602], [5.29, 2.553, 4.194], [9.494, 9.735, 4.506], [5.561, 4.702, 10.811], [4.032, 8.822, 9.655], [2.281, 2.458, 4.631], [8.6, 7.555, 7.483], [6.394, 1.022, 1.954], [6.386, 5.316, 4.949], [5.712, 7.344, 0.548]]}}, "structure_relaxed_by_dft": {"cubic_cell_side_angstrom": 11.174, "positions_angstrom": {"Al": [[9.079, 3.572, 4.732], [7.561, 2.233, 8.39], [0.805, 7.762, 5.339], [8.455, 2.681, 0.417], [6.284, 5.148, 7.895], [8.791, 4.991, 7.031], [0.464, 4.692, 5.991], [9.114, 10.604, 7.735], [5.486, 1.837, 10.565], [2.676, 0.008, 6.24], [7.61, 9.542, 2.092], [5.259, 11.021, 5.481], [10.33, 1.775, 9.576], [0.41, 6.46, 8.295], [6.979, 8.252, 4.886], [0.7, 4.93, 3.375], [2.328, 2.223, 10.347], [4.641, 0.525, 8.584], [3.163, 5.635, 1.299], [0.237, 6.573, 0.418], [2.931, 8.312, 1.143]], "B": [[10.107, 8.889, 1.097], [9.905, 4.536, 1.974], [0.156, 1.243, 0.456], [0.922, 3.786, 8.585], [8.56, 0.936, 5.895], [2.178, 8.619, 7.589], [2.275, 3.094, 2.06]], "O": [[8.851, 8.955, 8.223], [1.026, 4.909, 7.613], [10.055, 4.038, 6.161], [2.272, 4.52, 2.457], [7.636, 6.317, 7.983], [1.385, 10.557, 3.71], [3.828, 2.903, 4.821], [9.945, 6.462, 7.503], [0.541, 0.646, 1.586], [5.232, 1.943, 2.696], [2.13, 2.17, 3.047], [8.013, 4.924, 5.304], [6.592, 8.364, 1.366], [10.624, 8.77, 5.065], [9.058, 9.737, 1.163], [6.419, 5.908, 0.334], [0.864, 1.218, 10.422], [6.368, 3.286, 11.049], [11.019, 5.384, 1.782], [0.51, 6.217, 9.946], [10.118, 7.693, 0.495], [1.8, 1.399, 5.713], [6.328, 6.753, 4.249], [0.516, 6.065, 4.812], [2.26, 2.823, 0.782], [0.145, 9.248, 1.772], [8.232, 7.779, 5.982], [1.857, 6.862, 1.134], [5.964, 1.407, 5.114], [8.239, 8.993, 3.756], [5.179, 7.813, 10.24], [10.087, 4.062, 3.327], [8.549, 2.283, 9.809], [10.875, 3.254, 8.753], [5.792, 0.615, 0.512], [2.276, 8.261, 4.606], [10.195, 0.324, 8.648], [5.588, 5.294, 6.341], [9.018, 4.229, 1.07], [3.32, 9.369, 2.411], [5.345, 4.882, 9.259], [10.169, 1.923, 0.291], [9.049, 10.731, 5.822], [6.041, 4.002, 4.056], [4.12, 4.586, 0.357], [2.951, 9.084, 10.801], [2.073, 3.415, 9.125], [4.236, 0.465, 6.915], [7.585, 3.849, 7.725], [4.786, 10.093, 9.081], [3.621, 10.577, 4.802], [6.686, 10.84, 2.766], [2.005, 9.869, 7.121], [7.755, 1.856, 1.758], [8.747, 1.9, 5.021], [1.173, 7.656, 7.163], [6.12, 9.57, 5.559], [4.274, 7.062, 1.373], [3.136, 8.132, 8.414], [8.077, 0.981, 7.204], [6.077, 1.503, 8.902], [1.275, 3.763, 4.77], [10.044, 10.863, 3.482], [3.845, 1.496, 9.894]], "Si": [[2.701, 9.61, 3.834], [0.218, 10.644, 2.611], [5.3, 2.553, 4.193], [9.501, 9.745, 4.514], [5.57, 4.7, 10.834], [4.032, 8.82, 9.643], [2.293, 2.469, 4.639], [8.609, 7.555, 7.492], [6.393, 1.015, 1.955], [6.402, 5.317, 4.956], [5.713, 7.354, 0.55]]}}, "run_times": ["melt and quench on the learned potential PET-MAD-S 1.6 (with VASP's single points, to correct its pressure), 6 runs (98 to 103 atoms): 3,100 to 7,082 s each on 4 vCPUs (AMD EPYC, Intel Xeon).", "r²SCAN+rVV10 relaxation in VASP, 6 runs (98 to 103 atoms): 155 to 486 s each on 16 vCPUs (AMD EPYC, Intel Xeon).", "r²SCAN response to a field in VASP, 4 runs (98 to 103 atoms): 475 to 1,154 s each on 16 vCPUs (AMD EPYC).", "r²SCAN+rVV10 force constants in VASP, 4 runs (98 to 103 atoms): 393 to 675 s each on 16 vCPUs (AMD EPYC).", "r²SCAN+rVV10 elastic constants in VASP, 6 runs (98 to 103 atoms): 535 to 1,048 s each on 16 vCPUs (AMD EPYC).", "HSE06 levels in VASP, 4 runs (98 to 103 atoms): 88 to 152 s each on 16 vCPUs (AMD EPYC, Intel Xeon).", "r²SCAN optical spectrum in VASP, 4 runs (98 to 103 atoms): 344 to 495 s each on 16 vCPUs (AMD EPYC, Intel Xeon)."]}